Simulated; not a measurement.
{"formula": "LaCo2GeP", "space_group": "I4mm", "property": "electric field gradients and quadrupole couplings", "method": {"name": "r²SCAN", "program": "dft", "known_error": "In our tests on 74 crystals, none a known magnet or with a U, 83 quadrupole couplings lay typically 10% from the measured ones, but small ones can be far off, and in four salts with nearly degenerate d orbitals Fe's Mössbauer splittings were mostly 1.6 to 3 times too large."}, "notes": ["The gradients are for atoms at rest. Vzz is the tensor's principal value of largest size. A coupling is the size of eQVzz/h, for the isotope's tabulated quadrupole moment Q (Stone, IAEA, INDC(NDS)-0833, 2021).", "The gradients are those of the magnetic state, whose order, uneven filling of the orbitals or slight distortion can give a site a gradient or an asymmetry that the structure's symmetry forbids. Where it makes a site's atoms differ, the largest is given. An NQR line leaves out the hyperfine field of that order, which would split it.", "The remaining notes are on the crystal's structure and ground state.", "r²SCAN can give a metal moments that are too large, or that the real one lacks, and can choose the wrong order."], "caution": "Some of these results are doubtful; see the notes after them.", "values": {"sites": {"La": {"Vzz_1e21_V_per_m2": -4.39, "asymmetry": 0.0, "isotope": "139La", "quadrupole_coupling_size_MHz": 21.9, "highest_NQR_line_MHz": 4.69}, "Co": {"Vzz_1e21_V_per_m2": -2.54, "asymmetry": 0.46, "Vzz_axis": "along c", "isotope": "59Co", "quadrupole_coupling_size_MHz": 25.8, "highest_NQR_line_MHz": 5.4}, "Ge": {"Vzz_1e21_V_per_m2": 10.9, "asymmetry": 0.0, "isotope": "73Ge", "quadrupole_coupling_size_MHz": 51.6, "highest_NQR_line_MHz": 8.59}, "P": {"Vzz_1e21_V_per_m2": 5.46, "asymmetry": 0.0}}}, "structure": {"cell": {"a": 4.034, "c": 10.037}, "sites": [["La", "2a", 0, 0, 0], ["Co", "4b", 0, 0.5, 0.2392], ["Ge", "2a", 0, 0, 0.3585], ["P", "2a", 0, 0, 0.6433]], "relaxed_in": "r²SCAN", "starting_structure": "a calculated one from the Open Quantum Materials Database"}, "ground_state": {"method": "r²SCAN", "program": "dft", "energy_above_hull_meV_per_atom": 0, "magnetic_order": "ferromagnetic"}, "notes_on_the_results": {"notes": ["By Löwdin's projections, Co's d orbitals hold 7.96 electrons, and dxy + dx²−y² − (dxz + dyz)/2 − dz² is −0.17, with z along the axis of Vzz. These counts move charge from anions to cations, so they compare only between sites with like neighbours, and to about 0.03 electron. A positive imbalance makes Vzz more positive, but uneven p orbitals, which aren't counted, often outweigh it.", "At La, Ge and P, a coarser mesh of k-points may change the gradient by up to a quarter, or by 0.04 × 10²¹ V/m² where it is small."]}, "run_times": {"this_property": ["r²SCAN single point with electric field gradients (5 atoms, 4,800 k-points, spin-polarised): 64 s on 16 vCPUs (AMD EPYC).", "r²SCAN single point with electric field gradients (5 atoms, 2,304 k-points, spin-polarised): 1.7 min on 4 vCPUs (AMD EPYC).", "r²SCAN single point (5 atoms, 1,152 k-points, spin-polarised): 83 s on 4 vCPUs (AMD EPYC).", "Together these used 29 vCPU-minutes."]}}